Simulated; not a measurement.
{"formula": "La2CuScSe5", "space_group": "Cmc2_1", "property": "effective masses", "method": {"name": "r²SCAN without spin–orbit coupling or phonons, as the bare bands' conductivity masses, averaged over each edge's carriers at 300 K", "program": "The DFT code and BoltzTraP2 26.3.1"}, "notes": ["A carrier's mass is the harmonic mean over directions.", "The distance to the next band is the least at one k-point, among the states within 0.1 eV of the edge.", "Coordinates of k are in the reciprocal axes of the conventional cell.", "The remaining notes are on the crystal's structure and ground state.", "r²SCAN puts Cu's and Ag's filled d levels too high, so such a compound's gap is typically 0.6 to 1.1 eV too narrow, and can close."], "caution": "Some of these results are doubtful; see the notes after them.", "structure": {"cell": {"a": 4.074, "b": 17.507, "c": 12.113}, "sites": [["La", "4a", 0, 0.1115, 0], ["La", "4a", 0, 0.1253, 0.3783], ["Cu", "4a", 0, 0.4332, 0.238], ["Sc", "4a", 0, 0.1923, 0.6769], ["Se", "4a", 0, 0.0471, 0.6348], ["Se", "4a", 0, 0.2891, 0.0253], ["Se", "4a", 0, 0.3072, 0.3315], ["Se", "4a", 0, 0.3511, 0.6856], ["Se", "4a", 0, 0.499, 0.9101]], "relaxed_in": "r²SCAN", "starting_structure": "a calculated one from the Alexandria database"}, "values": {"electron_mass_mₑ": 1.3, "electron_masses_by_direction_mₑ": {"along a": 0.78, "along c": 1.1, "along b": 9.5}, "electron_density_of_states_mass_mₑ": 2.3, "effective_density_of_conduction_states_at_300_K_per_cm3": 8.9e+19, "conduction_bottom_at": "Γ", "distance_to_the_next_conduction_band_eV": 0.27, "hole_mass_mₑ": 0.65, "hole_masses_by_direction_mₑ": {"along a": 0.31, "along c": 1.1, "along b": 2.1}, "hole_density_of_states_mass_mₑ": 0.78, "effective_density_of_valence_states_at_300_K_per_cm3": 1.7e+19, "valence_top_at": "Γ", "distance_to_the_next_valence_band_eV": 0.18}, "ground_state": {"method": "r²SCAN", "program": "dft", "energy_above_hull_meV_per_atom": 0, "magnetic_order": "none"}, "notes_on_the_results": {"notes": ["HSE06 puts the conduction bottom at zone-boundary point k = (0, 1, 0), so the electrons' masses may differ from these.", "The gap of these bands, 0.47 eV, is well under HSE06's with spin–orbit coupling, 0.86, so their edges may be other states than the real ones, or have other shapes."], "on_the_method": {"known_error": "These bands' gap is far from HSE06's, which our tests don't cover, and a light band's mass can then be off by a factor of two or more."}}, "run_times": {"this_property": ["r²SCAN single point with band energies, 6 runs (18 atoms, 81 k-points): from 23 s (bands at 28 k-points) to 2.2 min (bands at 320 k-points) on 16 vCPUs (AMD EPYC), summing to 7.9 min.", "BoltzTraP2, band interpolation and Boltzmann transport (18 atoms, 6 bands, 505 irreducible k-points): 13 s on 4 vCPUs (AMD EPYC).", "Together these used 2.1 vCPU-hours."]}}